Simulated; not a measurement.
{"formula": "Pt6CuSn", "space_group": "Fm-3m", "property": "Mössbauer parameters", "of": {"nucleus": "119Sn"}, "method": {"name": "r²SCAN", "program": "dft", "known_error": "In our tests its isomer shifts missed 27 measured ones by 0.12 mm/s on average, and its splittings were typically a quarter off, and too large for tin(II)."}, "notes": ["The parameters are for atoms at rest. Velocities are for the γ ray of 23.87 keV.", "The isomer shift is against CaSnO₃ or SnO₂, from the density at the nucleus by a straight line that is fitted to the measured shifts of 27 sites. How well it ranks similar crystals hasn't been tested.", "The values leave out spin–orbit coupling."], "values": {"sites": {"Sn": {"isomer_shift_mm_per_s": 1.44, "quadrupole_splitting_mm_per_s": 0}}}, "structure": {"cell": {"a": 7.9}, "sites": [["Pt", "24d", 0, 0.25, 0.25], ["Cu", "4a", 0, 0, 0], ["Sn", "4b", 0.5, 0.5, 0.5]], "relaxed_in": "r²SCAN", "starting_structure": "a calculated one, made by putting other elements into a structure from the Materials Project or the Crystallography Open Database and relaxing it with the learned potential PET-OMat"}, "ground_state": {"method": "r²SCAN", "program": "dft", "energy_above_hull_meV_per_atom": 30, "magnetic_order": "none"}, "notes_on_the_results": {"notes": ["By Löwdin's projections, Sn's valence shell holds 1.44 s and 2.64 p electrons. These counts move charge from anions to cations, so they compare only between sites with like neighbours, and to about 0.03 electron. In a few test crystals an s electron was worth about +3.6 mm/s of shift, and a p electron −0.4."]}, "run_times": {"this_property": ["r²SCAN single point with electric field gradients, 2 runs (8 atoms): 15 s (12×12×12 k-mesh) and 23 s (15×15×15 k-mesh) on 4 vCPUs (AMD EPYC).", "r²SCAN single point (8 atoms, 9×9×9 k-mesh): 12 s on 4 vCPUs (AMD EPYC).", "Together these used 3.3 vCPU-minutes."]}}